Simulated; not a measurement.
{"material": "amorphous In₇₁Zn₂₉ oxide", "family": "amorphous oxide semiconductors", "design": {"base": "In", "second": "Zn", "second_percent": 29, "third": null, "third_percent": 0, "fourth": null, "fourth_percent": 0}, "nominal_atomic_percent": {"In": 30.15, "O": 57.54, "Zn": 12.31}, "method": "One cell of this glass, which learned potentials quenched from the melt and DFT then relaxed. One cell's values scatter about the glass's. Springs kept the hot anions from pairing. So fast a quench leaves more disorder than a real glass has, and the composition may really crystallise or unmix. VASP then calculated the cells in r²SCAN+rVV10 at one k-point, without spin. A cell counts as relaxed if no force is over 0.15 eV/Å. A learned potential proposes how the ions follow a strain or a field, and directions in which it slides are pinned. That can leave one cell's modulus a fifth too high. The moduli are Voigt's averages, an upper bound. Neighbours are counted within 1.32 times the cation's usual distance to its three nearest anions, and their means are over the cations. The mean bond length averages each kind of bond's median. The formation energy is from the elements' crystals and molecules, whose runs had their own cutoff and k-meshes, with no correction. The electrons' responses are plain r²SCAN's. The spectrum is of independent electrons on a finer mesh, with the empty bands raised by HSE06's shift. Tauc's line is fitted where α is 30,000 to 200,000 per cm, and no gap is given where it ends well below the cells' lowest transitions. The index is at 633 nm, from ε∞ in a finite field, with that spectrum's dispersion.", "check_against_measurements": {"summary": "Against measurements on dense films and bulk glasses of oxides and oxynitrides, this method's mean error, and its root-mean-square error in a change, were: density 1% low and 5% (45 cases); Young's modulus 18% low and 21% (29 cases); index 1% high and 3% (34 cases); dielectric constant κ 3% low and 37% (76 cases); Tauc gap 13% low and 23% (31 cases, and 1 with no value). Over amorphous materials of all sorts, they were 1% high and 2% for 50 bond lengths, and 1% high and 13% for 53 coordination numbers. No formation energy or thermal conductivity was compared.", "properties": {"density": {"bar": "met", "least_change_taken_as_resolved": "12%"}, "Young's modulus": {"bar": "missed, with an error in a change of 21% (23% among films), against a bar of 11% and 64% for predicting no change", "least_change_taken_as_resolved": "26%"}, "refractive index": {"bar": "missed, with an error in a change of 4.1% among films, against a bar of 3.5% and 19% for predicting no change", "least_change_taken_as_resolved": "7%"}, "dielectric constant κ": {"bar": "missed, with an error in a change of 37% (45% among films), against a bar of 15% and 90% for predicting no change", "least_change_taken_as_resolved": "57%"}, "mean bond length": {"bar": "missed, with an error in a change of 2.7% among films, against a bar of 2% and 22% for predicting no change", "least_change_taken_as_resolved": "4%"}, "mean coordination number": {"bar": "missed, with an error in a change of 13% (15% among films), against a bar of 10% and 69% for predicting no change", "least_change_taken_as_resolved": "17%"}}}, "atoms_in_the_cell": {"In": 30, "O": 57, "Zn": 12}, "density_g_per_cm3": 6.648, "youngs_modulus_gpa": 102.535, "mean_coordination": 5.214, "mean_bond_length_angstrom": 2.125, "formation_energy_ev_per_atom": -1.706, "bulk_modulus_gpa": 109.648, "shear_modulus_gpa": 38.141, "failures": [], "structure_from_the_learned_potential": {"cubic_cell_side_angstrom": 10.894, "positions_angstrom": {"In": [[9.084, 6.728, 2.066], [1.128, 3.098, 9.029], [5.618, 5.691, 4.285], [5.358, 7.08, 6.935], [8.525, 0.136, 5.311], [3.257, 8.495, 4.082], [8.949, 3.684, 0.095], [6.092, 4.575, 1.308], [5.638, 2.641, 5.984], [0.087, 2.777, 5.549], [0.737, 5.636, 10.781], [2.453, 5.19, 7.089], [8.642, 9.774, 1.819], [4.088, 1.41, 8.592], [0.999, 8.745, 1.091], [9.537, 0.847, 10.229], [3.226, 2.738, 0.968], [4.32, 10.118, 0.805], [0.191, 3.363, 2.416], [6.112, 4.021, 8.969], [0.673, 0.096, 7.03], [8.228, 7.998, 5.118], [3.023, 3.798, 4.209], [8.386, 4.686, 5.272], [6.569, 10.295, 8.48], [3.198, 6.19, 1.867], [3.761, 6.453, 9.721], [0.208, 9.972, 3.967], [9.75, 8.615, 9.48], [2.992, 0.733, 3.717]], "O": [[9.398, 0.174, 3.377], [4.368, 4.658, 2.803], [7.376, 4.915, 10.456], [1.051, 0.83, 5.068], [5.748, 6.194, 8.779], [10.212, 10.058, 0.334], [1.962, 9.867, 2.882], [7.118, 3.59, 7.16], [9.678, 1.273, 6.594], [2.056, 2.341, 2.74], [6.744, 10.707, 1.447], [4.482, 3.301, 7.894], [9.505, 3.141, 3.974], [0.609, 6.227, 6.565], [7.116, 6.366, 5.846], [8.395, 10.192, 9.265], [4.868, 6.154, 0.547], [10.44, 4.441, 9.476], [2.263, 7.129, 0.251], [1.014, 4.284, 4.276], [7.803, 7.843, 0.645], [4.279, 1.052, 1.839], [9.994, 9.175, 5.575], [8.829, 7.031, 8.475], [4.49, 10.255, 4.326], [4.905, 7.546, 4.938], [1.572, 3.234, 7.003], [5.118, 3.16, 10.883], [2.649, 0.016, 7.946], [10.521, 7.368, 0.074], [3.989, 5.01, 5.666], [9.435, 6.344, 4.259], [5.673, 0.841, 7.212], [6.97, 6.033, 2.601], [3.91, 2.132, 4.968], [7.405, 2.88, 1.539], [10.045, 4.997, 1.443], [2.249, 4.994, 9.23], [4.438, 8.441, 2.066], [10.315, 8.452, 2.559], [10.399, 2.293, 0.691], [2.568, 1.955, 10.054], [3.288, 7.11, 7.777], [6.654, 3.845, 4.448], [7.389, 8.833, 3.353], [9.704, 4.07, 6.738], [0.421, 9.239, 8.22], [8.172, 2.268, 9.534], [6.861, 1.118, 4.506], [5.242, 0.217, 9.999], [2.428, 9.828, 0.027], [1.938, 4.457, 1.199], [2.019, 6.901, 3.438], [2.01, 9.07, 5.761], [0.244, 1.152, 8.902], [7.32, 9.602, 6.265], [5.084, 9.058, 7.635]], "Zn": [[7.447, 6.755, 9.849], [6.148, 10.551, 3.304], [1.679, 0.123, 9.75], [5.429, 10.192, 5.958], [7.775, 2.408, 3.351], [8.695, 2.6, 7.694], [6.234, 7.769, 1.89], [9.995, 5.618, 7.87], [3.066, 9.07, 7.467], [6.151, 1.521, 0.669], [0.508, 8.113, 6.633], [0.513, 6.173, 4.501]]}}, "structure_relaxed_by_dft": {"cubic_cell_side_angstrom": 10.869, "positions_angstrom": {"In": [[9.062, 6.709, 2.078], [1.109, 3.076, 9.025], [5.625, 5.686, 4.261], [5.306, 7.057, 6.902], [8.504, 0.127, 5.3], [3.25, 8.487, 4.065], [8.929, 3.686, 0.091], [6.081, 4.567, 1.286], [5.645, 2.612, 5.942], [0.09, 2.757, 5.535], [0.739, 5.626, 10.766], [2.458, 5.139, 7.083], [8.626, 9.745, 1.831], [4.073, 1.427, 8.559], [1.004, 8.738, 1.106], [9.507, 0.837, 10.229], [3.226, 2.736, 0.967], [4.318, 10.114, 0.802], [0.185, 3.349, 2.416], [6.098, 4.022, 8.927], [0.657, 0.088, 7.023], [8.196, 7.973, 5.131], [3.017, 3.82, 4.182], [8.372, 4.661, 5.271], [6.562, 10.266, 8.45], [3.208, 6.203, 1.855], [3.748, 6.445, 9.695], [0.223, 9.917, 3.993], [9.739, 8.597, 9.473], [2.967, 0.747, 3.712]], "O": [[9.394, 0.155, 3.38], [4.375, 4.654, 2.777], [7.364, 4.915, 10.417], [1.051, 0.823, 5.056], [5.725, 6.181, 8.748], [10.198, 10.035, 0.358], [1.958, 9.85, 2.868], [7.116, 3.565, 7.132], [9.656, 1.258, 6.583], [2.044, 2.343, 2.726], [6.738, 10.681, 1.441], [4.462, 3.319, 7.845], [9.48, 3.121, 3.968], [0.616, 6.185, 6.552], [7.088, 6.337, 5.846], [8.388, 10.169, 9.239], [4.882, 6.174, 0.54], [10.407, 4.43, 9.463], [2.264, 7.127, 0.24], [1.006, 4.272, 4.274], [7.791, 7.847, 0.64], [4.271, 1.059, 1.846], [9.961, 9.15, 5.599], [8.817, 7.03, 8.438], [4.465, 10.25, 4.317], [4.912, 7.551, 4.897], [1.569, 3.194, 7.0], [5.105, 3.165, 10.832], [2.632, 0.034, 7.92], [10.5, 7.351, 0.088], [3.986, 5.04, 5.64], [9.407, 6.328, 4.269], [5.656, 0.842, 7.192], [6.969, 6.022, 2.578], [3.903, 2.153, 4.938], [7.395, 2.872, 1.515], [10.023, 4.98, 1.453], [2.247, 4.966, 9.223], [4.414, 8.425, 2.06], [10.304, 8.416, 2.581], [10.389, 2.291, 0.68], [2.564, 1.947, 10.034], [3.253, 7.086, 7.751], [6.641, 3.835, 4.422], [7.373, 8.815, 3.361], [9.693, 4.043, 6.732], [0.445, 9.204, 8.221], [8.13, 2.251, 9.533], [6.843, 1.117, 4.501], [5.243, 0.229, 9.973], [2.433, 9.808, 0.034], [1.947, 4.46, 1.207], [2.023, 6.881, 3.432], [1.976, 9.043, 5.729], [0.222, 1.137, 8.891], [7.293, 9.583, 6.274], [5.055, 9.033, 7.628]], "Zn": [[7.424, 6.758, 9.813], [6.122, 10.539, 3.293], [1.672, 0.119, 9.734], [5.4, 10.164, 5.943], [7.749, 2.405, 3.33], [8.684, 2.576, 7.696], [6.212, 7.758, 1.872], [9.975, 5.601, 7.853], [3.03, 9.052, 7.467], [6.166, 1.515, 0.609], [0.502, 8.065, 6.637], [0.508, 6.162, 4.486]]}}, "run_times": ["melt and quench on the learned potential PET-MAD-S 1.6, 5 runs (99 atoms): 2,099 to 6,553 s each on 16 vCPUs (AMD EPYC, Intel Xeon).", "r²SCAN+rVV10 relaxation in VASP, 6 runs (99 to 101 atoms): 694 to 5,717 s each on 16 vCPUs (AMD EPYC, Intel Xeon).", "r²SCAN response to a field in VASP, 4 runs (99 to 101 atoms): 1,306 to 4,046 s each on 16 vCPUs (AMD EPYC, Intel Xeon).", "r²SCAN+rVV10 force constants in VASP, 4 runs (99 to 101 atoms): 1,364 to 1,652 s each on 16 vCPUs (AMD EPYC, Intel Xeon).", "r²SCAN+rVV10 elastic constants in VASP, 6 runs (99 to 101 atoms): 2,103 to 3,202 s each on 16 vCPUs (AMD EPYC, Intel Xeon).", "HSE06 levels in VASP, 4 runs (99 to 101 atoms): 253 to 381 s each on 16 vCPUs (AMD EPYC, Intel Xeon).", "r²SCAN optical spectrum in VASP, 4 runs (99 to 101 atoms): 1,514 to 2,525 s each on 16 vCPUs (AMD EPYC, Intel Xeon).", "melt and quench on the learned potential PET-MAD-S 1.6 (with VASP's single points, to correct its pressure) (101 atoms): 3,988 s on 16 vCPUs (AMD EPYC)."]}